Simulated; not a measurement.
{"formula": "BaLa5Te6", "space_group": "C2/m", "property": "plasma frequency and Fermi velocity", "method": {"name": "r²SCAN+rVV10", "program": "The DFT code and BoltzTraP2 26.3.1", "known_error": "In our tests on 28 metals, its plasma frequencies missed the measured ones by 13% in the median and were mostly too high, most of all in the magnets Fe and FeSn, at 1.7 and 2.6 times the measured."}, "notes": ["BoltzTraP2 interpolated the bands from 8412 irreducible k-points. The sums over the Fermi surface are at 300 K, without spin–orbit coupling. The plasma frequency is Drude's, unscreened. All electrons are taken to have one mean free path λ, which isn't calculated. Correlations that make electrons heavier are left out."], "structure": {"cell": {"a": 8.019, "b": 13.811, "c": 8.019, "beta": 109.3}, "sites": [["Ba", "2a", 0, 0, 0], ["La", "2d", 0, 0.5, 0.5], ["La", "4g", 0, 0.3336, 0], ["La", "4h", 0, 0.1599, 0.5], ["Te", "4i", 0.2593, 0, 0.7491], ["Te", "8j", 0.2424, 0.3284, 0.7421]], "relaxed_in": "r²SCAN+rVV10", "starting_structure": "a calculated one from the Alexandria database"}, "values": {"plasma_frequency_eV": 3.73, "rms_fermi_velocity_1e5_m_per_s": 5.52, "resistivity_times_mean_free_path_1e-16_ohm_m2": 20.6, "lowest_plasma_frequency_eV": 3.53, "highest_plasma_frequency_eV": 4.03, "resistivity_times_mean_free_path_along_best_axis_1e-16_ohm_m2": 17.9, "resistivity_times_mean_free_path_along_worst_axis_1e-16_ohm_m2": 22.8}, "ground_state": {"method": "r²SCAN+rVV10", "program": "dft", "energy_above_hull_meV_per_atom": 24, "magnetic_order": "none"}, "notes_on_the_results": {"notes": ["The plasma frequency is 4.03 eV along [101], 3.59 along b and 3.53 along [10−1], with a root mean square of 3.73. On their own k-mesh, these sums have 0.61 states per eV and atom at the Fermi level.", "The resistivity times λ is 17.9 × 10⁻¹⁶ Ω m² along [101], 21.7 along b and 22.8 along [10−1], with a harmonic mean of 20.6."]}, "run_times": {"this_property": ["r²SCAN+rVV10 single point with band energies, 17 runs (12 atoms, 96 k-points): from 16 s (bands at 60 k-points) to 3.6 min (bands at 1,402 k-points) on 16 vCPUs, summing to 28 min.", "BoltzTraP2, band interpolation and Boltzmann transport, 5 runs (12 atoms): from 3 s (6 bands, 60 irreducible k-points) to 39 s (7 bands, 2,846 irreducible k-points) on 4 vCPUs (Intel Xeon), summing to 56 s.", "BoltzTraP2, band interpolation and Boltzmann transport (12 atoms, 7 bands, 8,412 irreducible k-points): 3.1 min on 32 vCPUs (AMD EPYC).", "Together these used 9.3 vCPU-hours."]}}